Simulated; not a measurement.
{"formula": "BaMg5Sb4", "space_group": "P-3m1", "property": "relaxed structure and formation energy", "method": {"name": "r²SCAN+rVV10", "program": "dft", "known_error": "On compounds with a large volume per atom in our tests, it missed measured formation enthalpies by 0.06 eV per atom and volumes by 1.7% on average."}, "notes": ["A learned potential took the relaxation's first steps, and DFT finished it. No distortion of lower symmetry was looked for, except any that an order of spins or orbitals brings, so the crystal may be unstable against one.", "The values with spin–orbit coupling rest on a further run, with no atom moved. All the others leave it out.", "The hull is built from a list of measured and predicted phases of these elements, in the same method. Most of those were relaxed by a learned potential and then loosely by DFT, which in a few left the potential's cell as it was.", "A label such as Mg1 counts that element's sites, in the structure's order.", "The formation energy is relative to bcc Ba, hcp Mg and rhombohedral Sb.", "Our list of phases has no other structure of this formula, so none was compared.", "Without spin–orbit coupling, a narrow gap in r²SCAN+rVV10 of a compound of Sb, Te, Hg or Tl can be too wide as well as too narrow.", "With spin–orbit coupling a gap in r²SCAN+rVV10 is usually too narrow, so it needn't be nearer the real one than the gap without."], "values": {"formation_energy_eV_per_atom": -0.713, "energy_above_hull_meV_per_atom": 12, "cohesive_energy_eV_per_atom": 2.96, "band_gap_eV": 0.71, "gap_is_direct": false, "least_direct_gap_eV": 1.57, "density_g_per_cm3": 4.27, "volume_Å3_per_atom": 28.98, "magnetic_order": "none", "formation_energy_with_spin_orbit_eV_per_atom": -0.713, "band_gap_with_spin_orbit_eV": 0.57, "least_direct_gap_with_spin_orbit_eV": 1.45, "dimensions_of_bonding": 3, "is_polar": false, "nearest_neighbours_Å": {"Mg–Sb": 2.84, "Ba–Sb": 3.49}, "neighbours": {"Ba": "6 Sb at 3.49 Å [octahedron, angles 84 to 96°]", "Mg1": "6 Sb at 3.15 Å [octahedron, angles 84 to 96°]", "Mg2": "4 Sb (3 at 2.84 and 1 at 2.92 Å) and 3 Mg at 3.34 Å", "Mg3": "4 Sb (3 at 2.85 and 1 at 2.89 Å) and 3 Mg at 3.34 Å", "Sb1": "7 Mg (3 at 2.85, 1 at 2.92 and 3 at 3.15 Å)", "Sb2": "4 Mg (3 at 2.84 and 1 at 2.89 Å) and 3 Ba at 3.49 Å"}, "lowest_mixture_of_other_formulas": [{"formula": "Mg3Sb2", "space_group": "Ia-3", "share_of_atoms": 0.5, "formation_energy_eV_per_atom": -0.492, "structure_is_from": "the Materials Project"}, {"formula": "BaMg2Sb2", "space_group": "P-3m1", "share_of_atoms": 0.5, "formation_energy_eV_per_atom": -0.958, "structure_is_from": "the Materials Project"}], "energy_above_that_mixture_meV_per_atom": 12}, "structure": {"cell": {"a": 4.663, "c": 15.387}, "sites": [["Ba", "1a", 0, 0, 0], ["Mg", "1b", 0, 0, 0.5], ["Mg", "2d", "1/3", "2/3", 0.2043], ["Mg", "2d", "1/3", "2/3", 0.6673], ["Sb", "2d", "1/3", "2/3", 0.394], ["Sb", "2d", "1/3", "2/3", 0.8554]], "relaxed_in": "r²SCAN+rVV10", "before_relaxation": {"source": "a calculated one, made by putting other elements into a structure from the Materials Project or the Crystallography Open Database and relaxing it with the learned potential PET-OMat", "space_group": "P-3m1", "cell": {"a": 4.717, "c": 15.449}, "sites": [["Ba", "1a", 0, 0, 0], ["Mg", "1b", 0, 0, 0.5], ["Mg", "2d", "1/3", "2/3", 0.206], ["Mg", "2d", "1/3", "2/3", 0.6654], ["Sb", "2d", "1/3", "2/3", 0.397], ["Sb", "2d", "1/3", "2/3", 0.8548]]}}, "notes_on_the_results": {"notes": ["The Mg₃Sb₂ in the mixture lies 7 meV per atom below its usual form, which is in space group P-3m1 (COD 1539534).", "No moments survive from a start with parallel spins.", "The band gap is indirect, from Γ to M. The least direct gap lies at a point near k = (0, 0.44, 0.36). Here k is in the reciprocal axes of the conventional cell."]}, "run_times": {"relaxation_and_ground_state": ["The learned potential PET-MAD, first guess at the structure, which DFT may not use (10 atoms): 9 s on 4 vCPUs (AMD EPYC).", "r²SCAN+rVV10 single point, 3 runs (10 atoms): from 17 s (54 k-points) to 41 s (36 k-points, spin-polarised) on 4 vCPUs (AMD EPYC), summing to 85 s.", "r²SCAN+rVV10 relaxation (10 atoms, 72 k-points, 5 steps): 23 s on 16 vCPUs (AMD EPYC).", "r²SCAN+rVV10 single point with band energies (10 atoms, 98 k-points, bands at 69 k-points): 6 s on 16 vCPUs (AMD EPYC).", "r²SCAN+rVV10 single point with band energies, 2 runs (10 atoms, 98 k-points): 19 s (bands at 15 k-points) and 28 s (bands at 26 k-points) on 4 vCPUs (AMD EPYC).", "r²SCAN+rVV10+SOC single point with band energies, 2 runs (10 atoms, 54 k-points): 19 s (bands at 10 k-points) and 99 s (with a search for the band edges) on 16 vCPUs (AMD EPYC).", "Together these used 49 vCPU-minutes."]}}